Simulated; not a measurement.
{"formula": "Ce3NiPt2In3", "space_group": "P-62m", "property": "orbital make-up of the electronic states", "method": {"name": "r²SCAN, with Löwdin's projections of the states", "program": "our DFT code", "known_error": "In our tests on 61 crystals, our DFT code and VASP agreed within 0.05 eV on a centre and 1 point on a share nine times in ten, but another choice of orbitals often changes a share by 10 to 60% of itself, and typically moves a centre by 0.1 eV, or by 0.3 for an early metal's d and 0.7 for a metal's p."}, "notes": ["Our DFT code projects the states on free atoms' orbitals, made orthogonal by Löwdin's method, and our own script averages over energy, so counts and shares are approximate.", "A shell's centre is the mean energy of the middle 80% of its filled states, over all its element's atoms, and its marks are the means around their 10% and 90% points. Its count includes its share of the bonds, so a formally empty shell has one too.", "Energies are from the Fermi level, and states are counted down to −12 eV, or −17 for Ce 5d, In 5s and In 5p. A shell may have gaps between its marks, so its centre is a mean and needn't be a level. Weight in a distant band can pull a mark far out, and the centre too.", "Densities of states are of both spins, and are converged to about 5%, except beside narrow peaks and in dips. Those at the Fermi level are averaged over about 0.1 eV, so beside a steep edge they take in its tail.", "The rest of the states lies in shells that aren't named, such as most elements' outer s, or in no orbital, as between the atoms. Most metals' empty p shells aren't projected on, so their neighbours' counts and shares take in part of that weight.", "The d shell of Ce is wide enough to take in part of the neighbours' states, so its weight in the filled states and at the Fermi level can be too high.", "These states are calculated without spin–orbit coupling, which would split Ce 4f, In 5p and Pt 5d.", "The remaining notes are on the crystal's structure and ground state.", "r²SCAN leaves the 4f electron of trivalent Ce at the Fermi level, which can make an insulator a metal. A partly filled 4f shell has several states in r²SCAN, and a calculation can end in one that is up to 0.1 eV per atom above the lowest.", "r²SCAN can give a metal moments that are too large, or that the real one lacks, and can choose the wrong order."], "caution": "The crystal's structure or ground state is in some doubt; see the notes after the results.", "structure": {"cell": {"a": 7.696, "c": 3.953}, "sites": [["Ce", "3f", 0.4156, 0, 0], ["Ni", "1a", 0, 0, 0], ["Pt", "2d", "1/3", "2/3", 0.5], ["In", "3g", 0.7601, 0, 0.5]], "relaxed_in": "r²SCAN", "starting_structure": "a calculated one from the Open Quantum Materials Database"}, "values": {"filled_shells": {"Ce 5d": {"electrons_per_atom": 2.2, "centre_eV": -2.54, "lower_mark_eV": -5.5, "upper_mark_eV": -0.3}, "Ce 4f": {"electrons_per_atom": 1.2, "centre_eV": -0.27, "lower_mark_eV": -2.1, "upper_mark_eV": 0.0}, "Ni 3d": {"electrons_per_atom": 8.9, "centre_eV": -1.6, "lower_mark_eV": -2.3, "upper_mark_eV": -0.9}, "Pt 5d": {"electrons_per_atom": 8.9, "centre_eV": -3.44, "lower_mark_eV": -4.2, "upper_mark_eV": -2.5}, "In 5s": {"electrons_per_atom": 1.2, "centre_eV": -5.6, "lower_mark_eV": -7.7, "upper_mark_eV": -2.0}, "In 5p": {"electrons_per_atom": 2.1, "centre_eV": -2.36, "lower_mark_eV": -5.5, "upper_mark_eV": -0.3}}, "states_at_the_fermi_level_per_eV_per_atom": 1.47, "mean_states_per_eV_per_atom_in_ranges_from_the_fermi_level": {"−1.5 to 0 eV": 0.98, "−0.3 to 0 eV": 1.62, "0 to 0.3 eV": 0.7, "0 to 1.5 eV": 1.78}, "shares_at_the_fermi_level_percent": {"Ce 4f": 61, "Ce 5d": 15, "In 5p": 13, "Ni 3d": 4, "Pt 5d": 2, "In 5s": 1, "the rest": 4}, "states_at_the_fermi_level_per_eV_per_atom_of_its_element": {"Ce 5d": 0.68, "Ce 4f": 2.72, "Ni 3d": 0.51, "Pt 5d": 0.13, "In 5s": 0.036, "In 5p": 0.57}}, "ground_state": {"method": "r²SCAN", "program": "our DFT code", "energy_above_hull_meV_per_atom": 0, "magnetic_order": "ferromagnetic", "kind_of_order_is_decided_in_this_method": false}, "notes_on_the_results": {"notes": ["Within 1.5 eV of the Fermi level the density of states, per eV and atom and averaged over about 0.1 eV, is highest (6.57) at the upper end of that range. Within 1.5 eV of the Fermi level it is lowest (0.42) at +0.40 eV.", "The remaining notes are on the crystal's structure and ground state.", "The magnetic order is undecided, since the states that were compared may fill their orbitals differently.", "Spin–orbit coupling takes the ground state's density of states at the Fermi level from 1.47 to 1.93 per eV per atom. So large a change may come from a sharp peak, and is then unreliable."]}, "run_times": {"this_property": ["Our DFT code, r²SCAN single point with density of states (9 atoms, 324 k-points, 1,700-point k-mesh for the density of states, spin-polarised): 2.4 min on 16 vCPUs (Intel Xeon)."]}}